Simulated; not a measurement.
{"formula": "Ca3Ni2Cu2Sb4", "space_group": "P-3m1", "property": "relaxed structure and formation energy", "method": {"name": "r²SCAN", "program": "dft", "known_error": "On compounds other than oxides and halides in our tests, it missed measured formation enthalpies by 0.06 eV per atom and volumes by 1.6% on average. Its competing phases and elements may have used any of our builds. Put on one zero, their energies agreed within 0.13 meV per atom in nine of ten, but about one magnetic run in fifty ended in another state."}, "notes": ["A learned potential took the relaxation's first steps, and DFT finished it. No distortion of lower symmetry was looked for, except any that an order of spins or orbitals brings, so the crystal may be unstable against one.", "The values with spin–orbit coupling rest on a further run, with no atom moved. All the others leave it out.", "The hull is built from a list of measured and predicted phases of these elements, in the same method. Most of those were relaxed by a learned potential and then loosely by DFT, which in a few left the potential's cell as it was.", "In our tests the cohesive energies of 22 transition metals missed by 0.4 eV per atom on average, and a compound carries its elements' errors in proportion.", "The states at the Fermi level are averaged over about 0.1 eV.", "A label such as Ca1 counts that element's sites, in the structure's order.", "Our list of phases has no other structure of this formula, so none was compared."], "structure": {"cell": {"a": 4.33, "c": 15.435}, "sites": [["Ca", "1a", 0, 0, 0], ["Ca", "2c", 0, 0, 0.2748], ["Ni", "2d", "1/3", "2/3", 0.4348], ["Cu", "2d", "1/3", "2/3", 0.8566], ["Sb", "2d", "1/3", "2/3", 0.1356], ["Sb", "2d", "1/3", "2/3", 0.5949]], "relaxed_in": "r²SCAN", "before_relaxation": {"source": "a calculated one from the Alexandria database", "space_group": "P-3m1", "cell": {"a": 4.376, "c": 15.396}, "sites": [["Ca", "1a", 0, 0, 0], ["Ca", "2c", 0, 0, 0.2754], ["Ni", "2d", "1/3", "2/3", 0.4326], ["Cu", "2d", "1/3", "2/3", 0.8555], ["Sb", "2d", "1/3", "2/3", 0.1357], ["Sb", "2d", "1/3", "2/3", 0.5944]]}}, "values": {"formation_energy_eV_per_atom": -0.614, "energy_above_hull_meV_per_atom": 68, "cohesive_energy_eV_per_atom": 3.66, "band_gap_eV": 0.0, "states_at_fermi_level_per_eV_per_atom": 0.47, "unenhanced_sommerfeld_coefficient_mJ_per_K2_per_mol_of_atoms": 1.1, "density_g_per_cm3": 5.64, "volume_Å3_per_atom": 22.79, "magnetic_order": "none", "formation_energy_with_spin_orbit_eV_per_atom": -0.612, "band_gap_with_spin_orbit_eV": 0.0, "states_at_fermi_level_with_spin_orbit_per_eV_per_atom": 0.47, "dimensions_of_bonding": 3, "is_polar": false, "nearest_neighbours_Å": {"Ni–Sb": 2.47, "Cu–Sb": 2.5, "Ca–Sb": 3.21}, "neighbours": {"Ca1": "6 Sb at 3.26 Å and 6 Cu at 3.34 Å", "Ca2": "6 Sb (3 at 3.21 and 3 at 3.30 Å), 3 Cu at 3.22 Å and 3 Ni at 3.52 Å", "Ni": "4 Sb (1 at 2.47 and 3 at 2.54 Å), 3 Ni at 3.21 Å and 3 Ca at 3.52 Å", "Cu": "3 Sb at 2.50 Å and 6 Ca (3 at 3.22 and 3 at 3.34 Å)", "Sb1": "3 Cu at 2.50 Å and 6 Ca (3 at 3.26 and 3 at 3.30 Å)", "Sb2": "4 Ni (1 at 2.47 and 3 at 2.54 Å) and 3 Ca at 3.21 Å"}, "shortest_distances_of_other_pairs_Å": {"Sb–Sb": 3.85}, "lowest_mixture_of_other_formulas": [{"formula": "CaCuSb", "space_group": "P6_3/mmc", "share_of_atoms": 0.545, "formation_energy_eV_per_atom": -0.791, "structure_is_from": "the Materials Project"}, {"formula": "NiSb", "space_group": "P6_3/mmc", "share_of_atoms": 0.227, "formation_energy_eV_per_atom": -0.255, "structure_is_from": "the Materials Project"}, {"formula": "Ca4Sb3", "space_group": "Pbam", "share_of_atoms": 0.159, "formation_energy_eV_per_atom": -1.208, "structure_is_by_analogy": true}, {"formula": "Ni", "share_of_atoms": 0.068}], "energy_above_that_mixture_meV_per_atom": 68}, "notes_on_the_results": {"notes": ["The formation energy is relative to fcc Ca, ferromagnetic fcc Ni, fcc Cu and rhombohedral Sb.", "No lower state came from starting with parallel or opposed spins."]}, "run_times": {"relaxation_and_ground_state": ["The learned potential PET-OMat, first guess at the structure, which DFT may not use (11 atoms): 10 s on 4 vCPUs (AMD EPYC).", "r²SCAN single point, 8 runs (11 atoms): from 16 s (192 k-points, light settings) to 45 s (192 k-points, spin-polarised, light settings) on 4 vCPUs (Intel Xeon), summing to 3.8 min.", "r²SCAN single point, 3 runs (22 atoms, spin-polarised, light settings): from 34 s (128 k-points) to 52 s (96 k-points) on 16 vCPUs (Intel Xeon), summing to 2.2 min.", "r²SCAN relaxation (11 atoms, 225 k-points, 8 steps): 20 s on 16 vCPUs (Intel Xeon).", "r²SCAN single point with band energies (11 atoms, 225 k-points, bands at 115 k-points): 11 s on 16 vCPUs (AMD EPYC).", "r²SCAN single point with density of states (11 atoms, 98 k-points, 784-point k-mesh for the density of states): 12 s on 16 vCPUs (AMD EPYC).", "r²SCAN+SOC single point with density of states (11 atoms, 98 k-points, 784-point k-mesh for the density of states): 39 s on 16 vCPUs (Intel Xeon).", "Together these used 73 vCPU-minutes."]}}